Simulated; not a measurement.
{"formula": "Ba2RhIn", "space_group": "Amm2", "property": "orbital make-up of the electronic states", "method": {"name": "r²SCAN, with Löwdin's projections of the states", "program": "our DFT code", "known_error": "In our tests on 61 crystals, our DFT code and VASP agreed within 0.05 eV on a centre and 1 point on a share nine times in ten, but another choice of orbitals often changes a share by 10 to 60% of itself, and typically moves a centre by 0.1 eV, or by 0.3 for an early metal's d and 0.7 for a metal's p."}, "notes": ["Our DFT code projects the states on free atoms' orbitals, made orthogonal by Löwdin's method, and our own script averages over energy, so counts and shares are approximate.", "A shell's centre is the mean energy of the middle 80% of its filled states, over all its element's atoms, and its marks are the means around their 10% and 90% points. Its count includes its share of the bonds, so a formally empty shell has one too.", "Energies are from the Fermi level, and states are counted down to −12 eV, or −17 for Ba 5p, In 5s and In 5p. A shell may have gaps between its marks, so its centre is a mean and needn't be a level. Weight in a distant band can pull a mark far out, and the centre too.", "Densities of states are of both spins, and are converged to about 5%, except beside narrow peaks and in dips. Those at the Fermi level are averaged over about 0.1 eV, so beside a steep edge they take in its tail.", "The rest of the states lies in shells that aren't named, such as most elements' outer s, or in no orbital, as between the atoms. Most metals' empty p shells aren't projected on, so their neighbours' counts and shares take in part of that weight.", "The empty d shell of Ba is projected on for the shares, and not for the counts.", "The d shell of Ba is wide enough to take in part of the neighbours' states, so its weight at the Fermi level can be too high.", "These states are calculated without spin–orbit coupling, which would split Ba 5p and In 5p."], "caution": "The crystal's structure or ground state is in some doubt; see the notes after the results.", "structure": {"cell": {"a": 4.791, "b": 4.79, "c": 12.646}, "sites": [["Ba", "2a", 0, 0, 0], ["Ba", "2b", 0.5, 0, 0.2717], ["Rh", "2a", 0, 0, 0.6682], ["In", "2b", 0.5, 0, 0.5728]], "relaxed_in": "r²SCAN", "starting_structure": "a calculated one from the Alexandria database"}, "values": {"filled_shells": {"Ba 5p": {"electrons_per_atom": 6.0, "centre_eV": -14.14, "lower_mark_eV": -14.5, "upper_mark_eV": -13.9}, "Rh 4d": {"electrons_per_atom": 8.8, "centre_eV": -1.65, "lower_mark_eV": -2.3, "upper_mark_eV": -1.0}, "In 5s": {"electrons_per_atom": 1.6, "centre_eV": -5.51, "lower_mark_eV": -6.1, "upper_mark_eV": -2.6}, "In 5p": {"electrons_per_atom": 2.7, "centre_eV": -1.65, "lower_mark_eV": -5.1, "upper_mark_eV": -0.3}}, "states_at_the_fermi_level_per_eV_per_atom": 0.49, "mean_states_per_eV_per_atom_in_ranges_from_the_fermi_level": {"−1.5 to 0 eV": 0.97, "−0.3 to 0 eV": 0.43, "0 to 0.3 eV": 0.84, "0 to 1.5 eV": 1.07}, "shares_at_the_fermi_level_percent": {"Ba 5d": 41, "In 5p": 27, "Rh 4d": 15, "In 5s": 1, "the rest": 16}, "states_at_the_fermi_level_per_eV_per_atom_of_its_element": {"Ba 5d": 0.41, "Rh 4d": 0.29, "In 5s": 0.018, "In 5p": 0.53}}, "ground_state": {"method": "r²SCAN", "program": "our DFT code", "energy_above_hull_meV_per_atom": 60, "magnetic_order": "none"}, "notes_on_the_results": {"notes": ["Within 1.5 eV of the Fermi level the density of states, per eV and atom and averaged over about 0.1 eV, is highest (2.67) at −1.45 eV. It stays above half of that from −2.23 to −1.27 eV, which reaches beyond those 1.5 eV. Within 1.5 eV of the Fermi level it is lowest (0.38) at −0.85 eV.", "The remaining notes are on the crystal's structure and ground state.", "Another structure of this formula, one from Alexandria in space group Cm, lies 38 meV per atom below the crystal."]}, "run_times": {"this_property": ["Our DFT code, r²SCAN single point with density of states, 2 runs (4 atoms, 8×8×8 k-mesh, 3,150-point k-mesh for the density of states): 21 to 66 s each on 16 vCPUs.", "Of these, the runs added for the analysis of the shells (methods run: r²SCAN) used 5.6 vCPU-minutes.", "Of these, the runs added for the analysis of the Fermi level (methods run: r²SCAN) used 18 vCPU-minutes.", "A calculation may also rest on runs that weren't added for it."]}}